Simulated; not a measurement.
{"formula": "CaSb2O6", "space_group": "P-31m", "property": "point defect", "of": {"defect": "O vacancy"}, "method": {"name": "HSE06 supercell at one k-point, with the atoms held where r²SCAN left them after a search in PBEsol, and corrected for its size", "program": "VASP 6.6.1, with our DFT code for the band gap and the permittivities, and pydefect 0.10.1 for the correction", "known_error": "Seven anion vacancies' levels were 0.5 eV from measured ones on average."}, "notes": ["Charges from +2 to −2 were calculated, in a supercell of 72 atoms whose images lie 10.1 Å apart. There, at one mean-value k-point, away from Γ, VASP relaxed eleven defect structures with PBEsol, and then, with r²SCAN, the best at each charge that the defect held. A relaxation stops, often at its first step in the second functional, once it is predicted to gain under 4 meV more in the first or 8 meV in the second, and that gain is counted. One that runs out of steps may have up to 50 meV left. The size correction (after Kumagai and Oba) uses a static permittivity of 7.1 to 9.8 by axis.", "The remaining notes are on the crystal's structure and ground state.", "The gap in r²SCAN is typically 20 to 30% too narrow, by our tests."], "caution": "Some of these results are doubtful; see the notes after them.", "structure": {"cell": {"a": 5.257, "c": 5.032}, "sites": [["Ca", "1a", 0, 0, 0], ["Sb", "2d", "1/3", "2/3", 0.5], ["O", "6k", 0.3682, 0, 0.2832]], "relaxed_in": "r²SCAN", "starting_structure": "a measured one from the Crystallography Open Database"}, "values": {"host_band_gap_eV": 4.78, "stable_charges": [2, 0, -1], "further_charges_may_be_stable": true, "transition_levels": [{"charges": "+2/0", "above_valence_band_eV": 2.55, "below_conduction_band_eV": 2.24}, {"charges": "0/-1", "above_valence_band_eV": 4.52, "below_conduction_band_eV": 0.27}]}, "ground_state": {"method": "r²SCAN", "program": "our DFT code", "energy_above_hull_meV_per_atom": 0, "magnetic_order": "none"}, "notes_on_the_results": {"notes": ["VASP then ran HSE06 on five of the defect's structures and on the perfect cell, with the atoms held. Those are the states that were stable in r²SCAN or might become so, and the hybrid hasn't tested any other charge. The valence-band top is the perfect cell's highest level, moved by r²SCAN's step from its k-point to the true top, and the gap of 4.8 eV is HSE06's by our DFT code. These values leave out spin–orbit coupling, which hardly changes the ground state's gap.", "As the Fermi level rises through the gap, the defect's charge goes from +2 to 0, then −1. (+2/0) lies 2.55 eV above the valence-band top and 2.24 eV below the conduction-band bottom. It takes more than one electron at once, but there the charge +1 lies 0.01 eV higher, so near that a negative U isn't shown. (0/−1) lies 4.52 eV above the valence-band top and 0.27 eV below the conduction-band bottom.", "Counting from the valence-band top, the study from r²SCAN's energies, in the same gap, has (+2/+1) at 2.33 eV; (+1/0) at 2.51 eV; (0/−1) at 4.48 eV.", "At a charge of +2, its 2 nearest Sb (at first 1.99 Å away) move about 0.3 Å outwards, and its nearest Ca (at first 2.40 Å away) moves about 0.2 Å outwards. At a charge of 0, its 2 nearest Sb (at first 1.99 Å away) move about 0.05 Å inwards, and its nearest Ca (at first 2.40 Å away) moves about 0.2 Å outwards. At a charge of −1, with one unpaired electron and 71% of the atoms' spin on two Sb and three O, its 2 nearest Sb (at first 1.99 Å away) move about 0.1 Å inwards, and its nearest Ca (at first 2.40 Å away) moves about 0.15 Å outwards.", "HSE06 often makes so wide a gap too narrow, by a few tenths of an eV or, in the widest, by over 2 eV, so levels may lie further from one edge or both than is given, and one just inside the true gap may be missed."]}, "run_times": {"this_property": ["Our DFT code, r²SCAN single point (9 atoms, 96 k-points): 4 s on 4 vCPUs (AMD EPYC).", "Our DFT code, HSE06 single point with band energies (9 atoms, 4×4×4 k-mesh, bands at 2 k-points): 21 s on 16 vCPUs (AMD EPYC).", "Our DFT code, r²SCAN single point with band energies (9 atoms, 150 k-points, bands at 4 k-points): 7 s on 4 vCPUs (AMD EPYC).", "Our DFT code, r²SCAN DFPT Γ-point phonons, permittivity and Born charges with their ground state (9 atoms, 96 k-points, further k-points of its own for the field's response): 13 s on 16 vCPUs (AMD EPYC).", "pydefect, finite-size charge corrections, 17 runs: 2 to 3 s each on 4 vCPUs (AMD EPYC), summing to 46 s.", "Its runs, timed or not, include those on the perfect crystal, and the semilocal search for the defect's structures."]}}